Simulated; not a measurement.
{"formula": "SrAg10Zn2", "space_group": "Fmmm", "property": "optical response and colour of a metal", "method": {"name": "r²SCAN", "program": "dft", "known_error": "In our tests on 21 metals, its reflectance near 633 nm missed the measured one by 4 percentage points in the median, but by 19 to 28 in copper, TiN and AuAl₂, and in an earlier test by 38 in VN."}, "notes": ["The spectrum is that of independent particles, without local fields or spin–orbit coupling. The free electrons' damping isn't calculated, but taken as 0.1 eV. The transitions between bands are smeared by 0.1 eV, and their lifetimes, which would smooth peaks and dips, are left out.", "A reflectance is a flat surface's at normal incidence, and the colour is that of its mirror reflection in daylight. They and ε are means over polarisations. The film is free-standing and has that mean ε, and the sunlight is AM1.5G. The sphere is far smaller than the wavelength, and a value for a range is a mean over photon energy.", "r²SCAN puts the filled d bands of Ag too high, so any transitions from them begin too low, in a true metal by some tenths of an eV.", "The lowest plasmon is taken as the first energy at which ε₁ rises through zero with an ε₂ under 2, or under 5 if that zero is sharp. The strongest peak of energy loss can lie far higher."], "values": {"unscreened_plasma_energy_of_free_electrons_eV": 5.69, "least_unscreened_plasma_energy_over_polarisations_eV": 5.44, "polarisation_of_plasmon_and_onset": "along b", "lowest_plasmon_eV": 7.5, "interband_onset_eV": null, "reflectance_percent": {"450 nm": 79, "550 nm": 83, "633 nm": 85, "650 nm": 85}, "permittivity_at_633_nm": {"ε1": -19, "ε2": 7.8}, "interband_ε2": {"0.5 eV": 113, "0.75 eV": 66, "1 eV": 43, "1.25 eV": 30, "1.5 eV": 17, "2 eV": 7.0, "3 eV": 2.5, "5 eV": 4.0}, "plasmonic_quality_−ε1/ε2_at_633_nm": 2.5, "colour_CIELAB": {"L*": 93, "a*": 0, "b*": 3, "C*": 3}, "sunlight_absorbed_by_an_opaque_piece_percent": 17, "daylight_through_a_10_nm_film_percent": 39, "width_of_hyperbolic_range_eV": 0.0, "absorption_of_a_small_sphere_in_water_um2_per_um3": {"400 to 700 nm": 23, "700 to 1350 nm": 2.0}, "mean_interband_ε2_from_800_to_2500_nm": 48}, "structure": {"cell": {"a": 5.379, "b": 13.266, "c": 13.572}, "sites": [["Sr", "4a", 0, 0, 0], ["Ag", "8e", 0.25, 0.25, 0], ["Ag", "16m", 0, 0.1085, 0.3842], ["Ag", "16m", 0, 0.1737, 0.1781], ["Zn", "8d", 0.25, 0, 0.25]], "relaxed_in": "r²SCAN", "starting_structure": "a calculated one from the Alexandria database"}, "ground_state": {"method": "r²SCAN", "program": "dft", "energy_above_hull_meV_per_atom": 11, "magnetic_order": "none"}, "notes_on_the_results": {"notes": ["The free electrons' plasma energy is 5.69 eV (5.4 along a, 6.1 along b and 5.5 along c). The plasmon is given for light polarised along b, where the crystal conducts best. That polarisation's ε₁ first rises through zero at 4.02 eV, but with an ε₂ of 2.8 that is too damped to count as a plasmon. With such a loss a zero counts only if its width is under a fifth of its energy, and this one's width is 2.95 eV. The lowest zero that is sharp, or has little loss, is the plasmon at 7.50 eV. By axis, the lowest plasmons are: 7.43 eV along a, 7.50 eV (a zero at 4.02 eV is too damped) along b and 7.30 eV along c.", "Up to 8 eV, the mean ε₂ of the transitions between bands has a local peak of 4.4 at 4.7 eV. For light polarised along b, the ε₂ of the transitions between bands is already over 1 at 0.3 eV, the lowest energy that is looked at, so no onset is given. A clear window, in which it stays under 1 just above the plasmon, is looked for only where the plasmon lies under 5 eV.", "At 633 nm, depending on the polarisation, it reflects 87% along a, 87% along b and 82% along c, a contrast of 5 points.", "Between 0.5 and 5 eV, a small sphere of it in water absorbs with its most prominent peak at 3.35 eV, where its cross-section for each volume is 186 μm² per μm³ and ε is −3.4 + 1.5i for the polarisation that absorbs most. The sphere's plasmon needs ε₁ near −3.5 and a small ε₂.", "From 4.02 eV to 4.71 eV, ε₁ is negative for one polarisation and positive for another, and that is the widest of several such stretches. But to count as hyperbolic it has to be larger in size than ε₂ in both, and no such range is 0.05 eV wide. Within that stretch it comes nearest at 4.28 eV, where ε is −0.60 + 4.3i along a, 0.43 + 3.5i along b and −0.22 + 4.3i along c."]}, "run_times": {"this_property": ["r²SCAN single point with independent-particle optics (13 atoms, 256 k-points, 128-point k-mesh for the optics, 190 bands, k·p interpolation between the k-points): 2.9 min on 4 vCPUs (Intel Xeon)."]}}